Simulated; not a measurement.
{"formula": "Hf4IrGa3", "space_group": "Pmm2", "property": "optical response and colour of a metal", "method": {"name": "r²SCAN", "program": "dft", "known_error": "In our tests on 21 metals, its reflectance near 633 nm missed the measured one by 4 percentage points in the median, but by 19 to 28 in copper, TiN and AuAl₂, and in an earlier test by 38 in VN."}, "notes": ["The spectrum is that of independent particles, without local fields or spin–orbit coupling. The free electrons' damping isn't calculated, but taken as 0.1 eV. The transitions between bands are smeared by 0.1 eV, and their lifetimes, which would smooth peaks and dips, are left out.", "A reflectance is a flat surface's at normal incidence, and the colour is that of its mirror reflection in daylight. They and ε are means over polarisations. The film is free-standing and has that mean ε, and the sunlight is AM1.5G. The sphere is far smaller than the wavelength, and a value for a range is a mean over photon energy.", "The lowest plasmon is taken as the first energy at which ε₁ rises through zero with an ε₂ under 2, or under 5 if that zero is sharp. The strongest peak of energy loss can lie far higher. Over 8 eV ε₁ often grazes zero, so the plasmon can be many eV wide, and another zero could have counted. Its energy hasn't been tested against measurement."], "structure": {"cell": {"a": 3.78, "b": 3.856, "c": 10.149}, "sites": [["Hf", "1a", 0, 0, 0], ["Hf", "1b", 0, 0.5, 0.2941], ["Hf", "1c", 0.5, 0, 0.5042], ["Hf", "1d", 0.5, 0.5, 0.7865], ["Ir", "1a", 0, 0, 0.7382], ["Ga", "1b", 0, 0.5, 0.5637], ["Ga", "1c", 0.5, 0, 0.2283], ["Ga", "1d", 0.5, 0.5, 0.0696]], "relaxed_in": "r²SCAN", "starting_structure": "a calculated one from the Alexandria database"}, "values": {"unscreened_plasma_energy_of_free_electrons_eV": 3.49, "least_unscreened_plasma_energy_over_polarisations_eV": 2.22, "polarisation_of_plasmon_and_onset": "along b", "lowest_plasmon_eV": 16.85, "interband_onset_eV": null, "reflectance_percent": {"450 nm": 47, "550 nm": 50, "633 nm": 55, "650 nm": 56}, "permittivity_at_633_nm": {"ε1": -2.6, "ε2": 18}, "interband_ε2": {"0.5 eV": 58, "0.75 eV": 45, "1 eV": 40, "1.25 eV": 35, "1.5 eV": 30, "2 eV": 18, "3 eV": 12, "5 eV": 10}, "plasmonic_quality_−ε1/ε2_at_633_nm": 0.14, "colour_CIELAB": {"L*": 76, "a*": 2, "b*": 4, "C*": 5}, "sunlight_absorbed_by_an_opaque_piece_percent": 43, "daylight_through_a_10_nm_film_percent": 28, "width_of_hyperbolic_range_eV": 0.0, "absorption_of_a_small_sphere_in_water_um2_per_um3": {"400 to 700 nm": 17, "700 to 1350 nm": 4.6}, "mean_interband_ε2_from_800_to_2500_nm": 41}, "ground_state": {"method": "r²SCAN", "program": "dft", "energy_above_hull_meV_per_atom": 32, "magnetic_order": "none"}, "notes_on_the_results": {"notes": ["The free electrons' plasma energy is 3.49 eV (3.9 along a, 4.1 along b and 2.2 along c). The plasmon is given for light polarised along b, where the crystal conducts best. That polarisation's ε₁ first rises through zero at 0.84 eV, but with an ε₂ of 38 that is too damped to count as a plasmon. The lowest zero that is sharp, or has little loss, is the plasmon at 16.85 eV.", "For light polarised along b, the ε₂ of the transitions between bands is already over 1 at 0.3 eV, the lowest energy that is looked at, so no onset is given. A clear window, in which it stays under 1 just above the plasmon, is looked for only where the plasmon lies under 5 eV.", "At 633 nm, depending on the polarisation, it reflects 57% along a, 54% along b and 54% along c, a contrast of 3 points.", "The absorption of a small sphere of it in water has no strong, clear peak between 0.5 and 5 eV, but rises to 42 μm² per μm³ by 5 eV. The sphere's plasmon needs ε₁ near −3.5 and a small ε₂.", "From 5.30 eV to 6.72 eV, ε₁ is negative for one polarisation and positive for another, and that is the widest of several such stretches. But to count as hyperbolic it has to be larger in size than ε₂ in both, and no such range is 0.05 eV wide. Within that stretch it comes nearest at 5.92 eV, where ε is 0.35 + 8.9i along a, −1.5 + 11i along b and 1.5 + 10i along c."]}, "run_times": {"this_property": ["r²SCAN single point with independent-particle optics (8 atoms, 384 k-points, 192-point k-mesh for the optics, 151 bands, k·p interpolation between the k-points): 2.2 min on 4 vCPUs (AMD EPYC)."]}}